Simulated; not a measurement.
{"formula": "HoH3", "space_group": "P-3c1", "property": "Seebeck coefficient against doping and temperature", "of": {"carriers": "electrons"}, "method": {"name": "Boltzmann equation at a constant relaxation time, on r²SCAN's bands with spin–orbit coupling", "program": "VASP 6.6.1 and BoltzTraP2 26.3.1", "known_error": "In our tests on six undoped semimetals at 300 K, it had the wrong sign in four, and missed the measured coefficients by 9 to 177 μV/K. In later tests with our DFT code on ScAs and WSi₂, whose bands overlap by over 1 eV, it had the right signs, and missed their small coefficients by up to 7 μV/K. In our tests on 18 doped crystals with gaps under 1 eV in r²SCAN, it missed 76 measured coefficients by 24 μV/K in the median, and nine in ten by under 100."}, "notes": ["The bands are VASP's, with its own PAW files, since our DFT code can't give spin–orbit coupling with the PAW files that we made to hold 4f in the core. So their gap without the coupling can differ from the ground state's.", "BoltzTraP2 interpolated the bands from 88 k-points that symmetry leaves distinct, and misses further points near the edges by about 3 meV.", "The undoped values hang on the gap, and the coefficient above all on the assumption that electrons and holes have the same relaxation time.", "Each mass is that of one parabolic band with as many electrons and the same conductivity or Seebeck coefficient. Those are of the electrons alone, and count the undoped crystal's own among them.", "The values without an axis are for grains of all orientations side by side.", "While one sign of carrier conducts, the coefficient depends on how the relaxation time changes with energy, and not on its length. The second set of values has scattering in proportion to the density of states, which in doped crystals missed measurements by more, nearly always falling short, and sometimes had the wrong sign.", "Doping only moves the Fermi level in the static crystal's bands, which is crude at 10²¹ per cm³. Phonon drag and polarons are left out, and whether the crystal can be so doped or so heated isn't calculated.", "The remaining notes are on the crystal's structure and ground state.", "Ho is calculated as trivalent, with its 4f electrons held in the core, so their moment and levels are left out. Its PAW file is pslibrary's, regenerated with an added f projector that was set by agreement with VASP."], "caution": "Some of these results are doubtful; see the notes after them.", "values": {"net_doping_per_cm3": [1e+18, 1e+19, 1e+20, 1e+21], "seebeck_coefficient_microvolt_per_K": {"300 K": [4, -43, -58, null], "600 K": [9, -15, -95, null], "900 K": [11, -5, -99, null]}, "seebeck_coefficient_with_scattering_by_density_of_states_microvolt_per_K": {"300 K": [36, -15, -37, null], "600 K": [36, 18, -60, null], "900 K": [33, 24, -51, null]}, "seebeck_coefficient_by_axis_microvolt_per_K": {"a": {"300 K": [-3, -51, -58, null], "600 K": [1, -23, -96, null], "900 K": [3, -13, -102, null]}, "c": {"300 K": [20, -29, -57, null], "600 K": [26, 2, -92, null], "900 K": [26, 11, -92, null]}}, "conductivity_over_relaxation_time_1e18_per_ohm_m_s": {"300 K": [1.6, 1.6, 6.3, null], "600 K": [3.3, 3.3, 6.6, null], "900 K": [5.2, 5.2, 7.4, null]}, "conductivity_over_relaxation_time_by_axis_1e18_per_ohm_m_s": {"a": {"300 K": [1.6, 1.7, 6.6, null], "600 K": [3.3, 3.3, 6.8, null], "900 K": [5.2, 5.2, 7.7, null]}, "c": {"300 K": [1.6, 1.6, 5.8, null], "600 K": [3.4, 3.3, 6.0, null], "900 K": [5.2, 5.2, 6.9, null]}}, "undoped_seebeck_coefficient_microvolt_per_K": {"300 K": 10, "600 K": 12, "900 K": 12}, "undoped_seebeck_coefficient_with_scattering_by_density_of_states_microvolt_per_K": {"300 K": 41, "600 K": 38, "900 K": 34}, "undoped_seebeck_coefficient_by_axis_microvolt_per_K": {"a": {"300 K": 2, "600 K": 4, "900 K": 4}, "c": {"300 K": 25, "600 K": 28, "900 K": 28}}, "undoped_conductivity_over_relaxation_time_1e18_per_ohm_m_s": {"300 K": 1.6, "600 K": 3.3, "900 K": 5.2}, "undoped_conductivity_over_relaxation_time_by_axis_1e18_per_ohm_m_s": {"a": {"300 K": 1.6, "600 K": 3.3, "900 K": 5.2}, "c": {"300 K": 1.6, "600 K": 3.4, "900 K": 5.2}}, "undoped_carriers_of_each_sign_per_cm3": {"300 K": 1.1e+19, "600 K": 2.3e+19, "900 K": 3.7e+19}, "fermi_level_above_the_conduction_band_bottom_eV": {"300 K": [-0.01, 0.0, 0.12, null], "600 K": [-0.02, 0.0, 0.12, null], "900 K": [-0.02, -0.01, 0.1, null]}, "conductivity_mass_in_electron_masses": {"300 K": [0.43, 0.43, 0.45, null], "600 K": [0.44, 0.44, 0.45, null], "900 K": [0.45, 0.45, 0.46, null]}, "seebeck_mass_in_electron_masses": {"300 K": [0.57, 0.55, 0.43, null], "600 K": [0.47, 0.47, 0.44, null], "900 K": [0.45, 0.45, 0.45, null]}, "highest_power_factor_over_relaxation_time_1e10_W_per_m_K2_s": {"300 K": 2.4, "600 K": 6.6, "900 K": 12}, "doping_at_that_power_factor_per_cm3": {"300 K": 5e+19, "600 K": 2e+20, "900 K": 3e+20}, "seebeck_coefficient_at_that_power_factor_microvolt_per_K": {"300 K": -81, "600 K": -79, "900 K": -85}, "with_a_coefficient_of_at_least_100_microvolt_per_K": {"highest_power_factor_over_relaxation_time_1e10_W_per_m_K2_s": {"900 K": 11}, "doping_at_that_power_factor_per_cm3": {"900 K": 2e+20}, "seebeck_coefficient_at_that_power_factor_microvolt_per_K": {"900 K": -100}}, "gap_of_these_bands_eV": 0.02}, "structure": {"cell": {"a": 6.264, "c": 6.54}, "sites": [["Ho", "6f", 0.3373, 0, 0.25], ["H", "2a", 0, 0, 0.25], ["H", "4d", "1/3", "2/3", 0.1877], ["H", "12g", 0.0317, 0.3526, 0.9092]], "relaxed_in": "r²SCAN", "starting_structure": "a measured one, of the deuterated compound, from the Crystallography Open Database"}, "ground_state": {"method": "r²SCAN", "program": "our DFT code", "energy_above_hull_meV_per_atom": 0, "magnetic_order_without_4f_moments": "none"}, "notes_on_the_results": {"notes": ["The undoped crystal's own electrons and holes change the coefficient by 10 μV/K or more up to 10¹⁹ per cm³ at 300 K, up to 10²⁰ at 600 K and up to 10²⁰ at 900 K, and the second set's often at heavier doping and lower temperature too. Those values, of which some even have their sign reversed, hang on the gap, and on giving electrons and holes the same relaxation time. r²SCAN usually makes a gap too narrow. In our DFT code and without spin–orbit coupling, HSE06 gives these bands a gap of 0.18 eV.", "The bands have a gap of 0.02 eV, against a gap or overlap of under 0.05 eV without spin–orbit coupling. A narrow gap or an overlap can change much with the method, and these results with it. The 4f electrons of Ho are held in the core. That leaves out their moments, which would scatter the carriers, and their levels, which may lie in the gap and trap them.", "Within 0.3 eV of their bottom, the conduction bands have minima at a point near k = (0.03, 0, 0.07) (one valley). Here k is in the reciprocal axes of the conventional cell. Valleys with a barrier of under 15 meV between them count as one.", "If the real crystal has a gap, even HSE06 may leave it too narrow or closed, since the structure was relaxed without one, which can move the bonds that set it.", "A null Seebeck coefficient at one doping is where the Fermi level would lie over 0.5 eV beyond the gap, which wasn't calculated.", "The highest power factor is sought among the dopings of 10¹⁷ to 10²¹ per cm³ that give the coefficient the carriers' own sign, and leave the Fermi level within 0.5 eV of the gap. At 300, 600 and 900 K its coefficient is under 100 μV/K in size, so the carriers' own conduction of heat would leave a poor thermoelectric.", "The remaining notes are on the crystal's structure and ground state.", "The ground state's bands, in r²SCAN, touch or overlap only slightly, and that functional can close a real gap."]}, "run_times": {"this_property": ["VASP, r²SCAN single point, 2 runs (24 atoms): 98 s (3×3×3 k-mesh, light settings) and 7.2 min (288 k-points) on 4 vCPUs (AMD EPYC).", "VASP, r²SCAN single point with band energies (24 atoms, 243 k-points, bands at 376 k-points): 13 min on 16 vCPUs (AMD EPYC).", "VASP, r²SCAN+SOC single point with band energies, 3 runs (24 atoms, 336 k-points): from 31 min (bands at 27 k-points) to 62 min (bands at 46 k-points) on 16 vCPUs, summing to 2.2 h.", "BoltzTraP2, band interpolation and Boltzmann transport (24 atoms, 4 bands, 88 irreducible k-points): 2 s on 4 vCPUs (AMD EPYC).", "BoltzTraP2, band interpolation and search for valleys (24 atoms, 4 bands, 88 irreducible k-points): 2 s on 4 vCPUs (AMD EPYC).", "Together these used 39 vCPU-hours."]}}